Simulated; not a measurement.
{"formula": "CuU3O10", "space_group": "P-1", "property": "refractive index and optical absorption", "method": {"name": "r²SCAN by independent particles, moved to HSE06's gap, without excitons, local fields, phonons or spin–orbit coupling", "program": "dft", "known_error": "We have no test on magnets, and in our tests on 54 other crystals with direct gaps over 1.2 eV, it missed the refractive index measured below the gap by 3% on average."}, "notes": ["Spin–orbit coupling, which is left out, narrows the band gap by an estimated 0.15 eV, and may move the onsets by as much.", "The onsets share the error of HSE06's gap. In our tests on nine magnetic oxides of copper, HSE06's gap was always wider than the measured one, by 1.4 eV on average.", "The remaining notes are on the crystal's structure and ground state.", "With spin–orbit coupling a gap in r²SCAN is usually too narrow, so it needn't be nearer the real one than the gap without.", "r²SCAN can choose the wrong magnetic order, or give one to a crystal that really has none."], "caution": "The crystal's structure or ground state is in some doubt; see the notes after the results.", "values": {"refractive_index_at_long_wavelengths": 2.11, "electronic_permittivity": 4.46, "refractive_index_at_589_nm": 2.18, "refractive_index_at_589_nm_by_polarisation": {"at 36° from b": 2.12, "at 54° from b": 2.15, "at 26° from c": 2.28}, "birefringence_at_long_wavelengths": 0.119, "birefringence_at_589_nm": 0.16, "abbe_number": 21, "onset_of_direct_absorption_at_1_per_μm_eV": 3.57, "onset_above_band_gap_eV": 0.33, "onset_of_direct_absorption_at_10_per_μm_eV": 4.18, "direct_absorption_at_589_nm_per_μm": 0, "efficiency_of_an_ideal_solar_cell_0.5_μm_thick_by_direct_absorption_percent": 1.2}, "structure": {"cell": {"a": 5.608, "b": 5.62, "c": 7.59, "alpha": 71.04, "beta": 69.92, "gamma": 70.61}, "sites": [["Cu", "1a", 0, 0, 0], ["U", "1b", 0, 0, 0.5], ["U", "2i", 0.4547, 0.5445, 0.7701], ["O", "2i", 0.0821, 0.9274, 0.7492], ["O", "2i", 0.2392, 0.3296, 0.8619], ["O", "2i", 0.2909, 0.6869, 0.4689], ["O", "2i", 0.3141, 0.2346, 0.3521], ["O", "2i", 0.3061, 0.7019, 0.0363]], "relaxed_in": "r²SCAN", "starting_structure": "a calculated one from the Materials Project"}, "ground_state": {"method": "r²SCAN", "program": "dft", "energy_above_hull_meV_per_atom": 0, "magnetic_order": "antiferromagnetic"}, "notes_on_the_results": {"notes": ["Every transition is moved up by 1.99 eV, which makes the least direct gap 3.25 eV, as in HSE06. That is also its band gap, to within 0.02 eV.", "The transition across r²SCAN's least direct gap is forbidden or nearly so: its Kane energy 2|p|²/m is under 0.01 eV. No transition at that point up to 3.0 eV higher has a mean Kane energy of 1 eV.", "Direct absorption that is under 1 per μm, but can still matter in a thick piece, begins at the least direct gap of 3.25 eV.", "Some polarisation reaches 1 per μm at 3.55 eV, and at 3.70 eV all of them do, a spread of 0.15 eV. The first polarisation lies at 54° from b and the last at 38° from c, 86° apart.", "Up to 10 eV, the mean ε₂, smoothed, has peaks of 4.1 at 5.6 eV, 3.7 at 6.8 eV, 3.9 at 7.5 eV and 4.0 at 8.7 eV.", "The shift exceeds the gap that it corrects, so the strength of the absorption near the edge is uncertain. Where that absorption is strong, the index is uncertain too, even at long wavelengths. In a magnet one shift for all transitions is crude, and those within an ion's own shell, which colour many such crystals, are missing. If p, d or f levels of uranium form a band edge, spin–orbit coupling mixes them, which can brighten a weak or forbidden transition, though not one that parity forbids, and can shrink the spread between polarisations. r²SCAN misplaces the f levels of uranium, so the transitions from or to them are unreliable.", "The remaining notes are on the crystal's structure and ground state.", "Without a U, the gap in r²SCAN of a compound with moments on an open d shell can be several times too narrow."]}, "run_times": {"this_property": ["HSE06 single point with band energies (28 atoms, 24 k-points, bands at 4 k-points, spin-polarised): 16 min on 16 vCPUs (AMD EPYC).", "r²SCAN single point with independent-particle optics, 2 runs (28 atoms, 112 k-points, spin-polarised): 2.3 min (1 k-point for the optics, 109 empty bands) and 57 min (159 empty bands) on 16 vCPUs (AMD EPYC).", "Together these used 20 vCPU-hours."]}}